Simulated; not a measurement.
{"formula": "Pt2AlCrO8", "space_group": "Immm", "property": "Bader charges", "method": {"name": "r²SCAN, with Bader's analysis of the density", "program": "our DFT code", "known_error": "In our tests on over 100 crystals, our DFT code's and VASP's mean charges of an element differed by 0.01 e in the median, and by about 0.3 e at most, in perchlorates, where our DFT code's match a calculation with all the electrons."}, "notes": ["Sites are numbered by element in the order of the structure's list, and are given only where an element's atoms differ by 0.05 e or more.", "A Bader charge is not an oxidation state: in a salt it's usually smaller, and in an alloy it also counts how the atoms share the space.", "Our own script averages the atoms' charges, and gives any maximum of the density on a bond between two like atoms of a non-metal or metalloid to those atoms.", "Electrons between the atoms, as in an electride, count as an atom's unless the density has a maximum there.", "The values leave out spin–orbit coupling.", "The remaining notes are on the crystal's structure and ground state.", "Without a U, r²SCAN can turn an insulating oxide or halide with moments into a metal.", "r²SCAN can give a metal moments that are too large, or that the real one lacks, and can choose the wrong order."], "caution": "The crystal's structure or ground state is in some doubt; see the notes after the results.", "structure": {"cell": {"a": 6.036, "b": 6.28, "c": 6.328}, "sites": [["Pt", "4e", 0.2486, 0, 0], ["Al", "2c", 0.5, 0.5, 0], ["Cr", "2d", 0.5, 0, 0.5], ["O", "4i", 0, 0, 0.2017], ["O", "4j", 0.5, 0, 0.2013], ["O", "8n", 0.2505, 0.3131, 0]], "relaxed_in": "r²SCAN", "starting_structure": "a calculated one, made by putting other elements into a structure from the Materials Project or the Crystallography Open Database and relaxing it with the learned potential PET-OMat"}, "values": {"mean_charges_e": {"Pt": 1.83, "Al": 2.6, "Cr": 2.09, "O": -1.04}, "charges_of_unlike_sites_e": {"O1": -1.03, "O2": -0.91, "O3": -1.12}, "mean_basin_volumes_Å3": {"Pt": 11.6, "Al": 3.3, "Cr": 6.9, "O": 10.8}}, "ground_state": {"method": "r²SCAN", "program": "our DFT code", "energy_above_hull_meV_per_atom": 18, "magnetic_order": "ferromagnetic", "kind_of_order_is_decided_in_this_method": false}, "notes_on_the_results": {"notes": ["The remaining notes are on the crystal's structure and ground state.", "The magnetic order is undecided, since the lowest states are too close to rank with confidence."]}, "run_times": {"this_property": ["Our DFT code, r²SCAN single point with Bader charges (12 atoms, 768 k-points, spin-polarised): 28 s on 16 vCPUs (AMD EPYC)."]}}